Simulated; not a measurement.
{"material": "amorphous Hf₀.₈Sc₀.₂O₁.₉ on 4H-SiC", "family": "amorphous insulators on GaN and silicon carbide", "design": {"channel": "4H-SiC", "host": "Hf", "guest": "Sc", "share": 0.2, "nitrogen": 0}, "what": "one periodic stack of amorphous Hf₀.₈Sc₀.₂O₁.₉ and 4H-SiC(0001), with two interfaces", "formula": "Hf24Sc6C120H24O69Si120", "method": "Quenched from the melt with the learned potential PET-MAD, and partly relaxed in r²SCAN with the channel's inner planes held. The barriers use this stack's line-up, HSE06 edges for the channel, and dielectric-dependent PBE0 edges for the vibrating glass. The channel is two mirrored halves, whose backs are capped with hydrogen and face each other across a gap.", "check_against_measurements": {"summary": "Barriers for holes were compared with 18 photoemission values from three groups, mostly of simple oxides on GaN. A change of insulator within one group's values was 0.63 eV off, against 1.03 eV for predicting no change, but among the metal oxides alone it was hardly better than predicting no change. Barriers for electrons failed the same check (1.6 eV off, no better than no change), and oxynitrides, the interface's own dipole and the other properties are unchecked.", "properties": {"barrier for holes": {"bar": "missed, with an error in a change of 0.63 eV, where 0.5 was allowed and predicting no change gives 1.03", "least_change_taken_as_resolved": "0.65 eV"}}, "failed": {"barrier for electrons": "an error in a change of 1.63 eV, against a bar of 0.50 and 1.60 for predicting no change"}}, "known_limit": "Against 12 measured cases on GaN and SiC, ten of this method's conduction edges were within about 0.8 eV, as often high as low. MgO's was about 3 eV too low, and that of an oxide of Al and Ti 1.5 eV too high. So a change in the barrier for electrons between insulators was no better than predicting none.", "caveats": ["By our own rule, a cell is partly crystallised if its cations' strongest Bragg peak is over half a perfect crystal's. Glassy ones have 0.15 to 0.4 of it, and some lie between.", "The hybrid's gaps of these glasses can miss those of real films by about 2 eV either way. Silica's is 9.9 eV against a measured 8.9 (Afanas'ev and Stesmans, 2000), and MgO's barriers on GaN are 2.3 eV for holes and 0.1 for electrons, against a measured 1.2 and 2.8 (Supardan and colleagues, 2019)."], "against_photoemission": "This very pair wasn't compared. In the check's HfO₂ on 4H-SiC, the insulator's conduction edge over the channel's valence edge is 0.23 eV above one group's measured value, and the barrier for holes is 0.57 eV above one group's measured value. This design may miss by another amount.", "quench_ps": 13.8, "partly_crystallised": false, "strongest_bragg_peak_of_the_cations": 0.364, "barriers_ev": {"electrons": 0.639, "holes": 2.456}, "r2scan_gap_at_one_k_point_ev": 2.884, "largest_force_left_ev_angstrom": 0.062, "structure_from_learned_potential": {"lattice_angstrom": [[9.228, 5.328, 0.0], [-9.228, 5.328, 0.0], [0.0, 0.0, 43.894]], "sites_fractional": [["Si", 0.9966, 0.5019, 0.6218], ["Si", 0.1663, 0.8341, 0.6251], ["Si", 0.9991, 1.0, 0.624], ["Si", 0.1634, 0.3334, 0.626], ["Si", 0.3274, 0.6651, 0.6244], ["Si", 0.3322, 0.1658, 0.6248], ["Si", 0.4985, 0.4994, 0.6247], ["Si", 0.6614, 0.8308, 0.6235], ["Si", 0.4997, 0.9996, 0.6248], ["Si", 0.6688, 0.3366, 0.6244], ["Si", 0.8307, 0.6707, 0.6253], ["Si", 0.8316, 0.1636, 0.6247], ["C", 0.1647, 0.6676, 0.6093], ["C", 0.3332, 0.9998, 0.6105], ["C", 0.1661, 0.1688, 0.6108], ["C", 0.3312, 0.4996, 0.6111], ["C", 0.4952, 0.8317, 0.61], ["C", 0.4998, 0.3337, 0.6103], ["C", 0.664, 0.6659, 0.61], ["C", 0.8306, 0.9976, 0.6097], ["C", 0.6657, 0.1671, 0.6108], ["C", 0.8312, 0.5037, 0.6097], ["C", 0.9995, 0.8329, 0.6105], ["C", 0.9975, 0.3327, 0.6103], ["Si", 0.1666, 0.6673, 0.5667], ["Si", 0.3334, 0.9999, 0.5673], ["Si", 0.1667, 0.1674, 0.5674], ["Si", 0.3329, 0.4998, 0.5675], ["Si", 0.4988, 0.833, 0.567], ["Si", 0.5, 0.3334, 0.5672], ["Si", 0.6663, 0.6664, 0.567], ["Si", 0.8329, 0.9995, 0.567], ["Si", 0.6662, 0.1666, 0.5673], ["Si", 0.8326, 0.5009, 0.5668], ["Si", 0.9999, 0.833, 0.5673], ["Si", 0.9996, 0.3328, 0.5671], ["C", 0.1667, 0.5, 0.5528], ["C", 0.3333, 0.8333, 0.5528], ["C", 0.1667, 1.0, 0.5528], ["C", 0.3333, 0.3333, 0.5528], ["C", 0.5, 0.6667, 0.5528], ["C", 0.5, 0.1667, 0.5528], ["C", 0.6667, 0.5, 0.5528], ["C", 0.8333, 0.8333, 0.5528], ["C", 0.6667, 1.0, 0.5528], ["C", 0.8333, 0.3333, 0.5528], ["C", 0.0, 0.6667, 0.5528], ["C", 0.0, 0.1667, 0.5528], ["Si", 0.1667, 0.5, 0.5096], ["Si", 0.3333, 0.8333, 0.5096], ["Si", 0.1667, 1.0, 0.5096], ["Si", 0.3333, 0.3333, 0.5096], ["Si", 0.5, 0.6667, 0.5096], ["Si", 0.5, 0.1667, 0.5096], ["Si", 0.6667, 0.5, 0.5096], ["Si", 0.8333, 0.8333, 0.5096], ["Si", 0.6667, 1.0, 0.5096], ["Si", 0.8333, 0.3333, 0.5096], ["Si", 0.0, 0.6667, 0.5096], ["Si", 0.0, 0.1667, 0.5096], ["C", 0.1667, 0.6667, 0.4952], ["C", 0.3333, 0.0, 0.4952], ["C", 0.1667, 0.1667, 0.4952], ["C", 0.3333, 0.5, 0.4952], ["C", 0.5, 0.8333, 0.4952], ["C", 0.5, 0.3333, 0.4952], ["C", 0.6667, 0.6667, 0.4952], ["C", 0.8333, 0.0, 0.4952], ["C", 0.6667, 0.1667, 0.4952], ["C", 0.8333, 0.5, 0.4952], ["C", 0.0, 0.8333, 0.4952], ["C", 0.0, 0.3333, 0.4952], ["Si", 0.1667, 0.6667, 0.4522], ["Si", 0.3333, 0.0, 0.4522], ["Si", 0.1667, 0.1667, 0.4522], ["Si", 0.3333, 0.5, 0.4522], ["Si", 0.5, 0.8333, 0.4522], ["Si", 0.5, 0.3333, 0.4522], ["Si", 0.6667, 0.6667, 0.4522], ["Si", 0.8333, 0.0, 0.4522], ["Si", 0.6667, 0.1667, 0.4522], ["Si", 0.8333, 0.5, 0.4522], ["Si", 0.0, 0.8333, 0.4522], ["Si", 0.0, 0.3333, 0.4522], ["C", 1.0, 0.5, 0.438], ["C", 0.1667, 0.8333, 0.438], ["C", 0.0, 0.0, 0.438], ["C", 0.1667, 0.3333, 0.438], ["C", 0.3333, 0.6667, 0.438], ["C", 0.3333, 0.1667, 0.438], ["C", 0.5, 0.5, 0.438], ["C", 0.6667, 0.8333, 0.438], ["C", 0.5, 1.0, 0.438], ["C", 0.6667, 0.3333, 0.438], ["C", 0.8333, 0.6667, 0.438], ["C", 0.8333, 0.1667, 0.438], ["Si", 1.0, 0.5, 0.3949], ["Si", 0.1667, 0.8333, 0.3949], ["Si", 0.0, 0.0, 0.3949], ["Si", 0.1667, 0.3333, 0.3949], ["Si", 0.3333, 0.6667, 0.3949], ["Si", 0.3333, 0.1667, 0.3949], ["Si", 0.5, 0.5, 0.3949], ["Si", 0.6667, 0.8333, 0.3949], ["Si", 0.5, 1.0, 0.3949], ["Si", 0.6667, 0.3333, 0.3949], ["Si", 0.8333, 0.6667, 0.3949], ["Si", 0.8333, 0.1667, 0.3949], ["C", 0.1667, 0.6667, 0.3805], ["C", 0.3333, 0.0, 0.3805], ["C", 0.1667, 0.1667, 0.3805], ["C", 0.3333, 0.5, 0.3805], ["C", 0.5, 0.8333, 0.3805], ["C", 0.5, 0.3333, 0.3805], ["C", 0.6667, 0.6667, 0.3805], ["C", 0.8333, 0.0, 0.3805], ["C", 0.6667, 0.1667, 0.3805], ["C", 0.8333, 0.5, 0.3805], ["C", 0.0, 0.8333, 0.3805], ["C", 0.0, 0.3333, 0.3805], ["H", 0.1667, 0.6667, 0.3561], ["H", 0.3333, 0.0, 0.3561], ["H", 0.1667, 0.1667, 0.3561], ["H", 0.3333, 0.5, 0.3561], ["H", 0.5, 0.8333, 0.3561], ["H", 0.5, 0.3333, 0.3561], ["H", 0.6667, 0.6667, 0.3561], ["H", 0.8333, 0.0, 0.3561], ["H", 0.6667, 0.1667, 0.3561], ["H", 0.8333, 0.5, 0.3561], ["H", 0.0, 0.8333, 0.3561], ["H", 0.0, 0.3333, 0.3561], ["Si", 0.0019, 0.5025, 0.9995], ["Si", 0.1674, 0.8359, 0.9993], ["Si", 0.0012, 0.0031, 0.0013], ["Si", 0.1686, 0.3351, 0.999], ["Si", 0.3346, 0.6728, 0.9995], ["Si", 0.337, 0.1703, 0.0006], ["Si", 0.5027, 0.5019, 0.9983], ["Si", 0.6677, 0.8339, 0.9993], ["Si", 0.5051, 0.0062, 0.9998], ["Si", 0.6678, 0.3386, 0.0003], ["Si", 0.8367, 0.6716, 0.9996], ["Si", 0.8342, 0.1707, 0.9993], ["C", 0.168, 0.67, 0.0141], ["C", 0.3353, 0.0015, 0.0135], ["C", 0.1691, 0.17, 0.0146], ["C", 0.3358, 0.5043, 0.0126], ["C", 0.5024, 0.837, 0.0138], ["C", 0.5016, 0.3376, 0.0146], ["C", 0.6679, 0.6681, 0.0138], ["C", 0.8325, 0.0022, 0.0137], ["C", 0.6686, 0.1713, 0.0146], ["C", 0.836, 0.5042, 0.0138], ["C", 0.0024, 0.8359, 0.0146], ["C", 0.0023, 0.3356, 0.0135], ["Si", 0.1668, 0.6673, 0.0572], ["Si", 0.3335, 1.0, 0.057], ["Si", 0.1672, 0.1675, 0.0574], ["Si", 0.3339, 0.5008, 0.0566], ["Si", 0.5005, 0.8339, 0.0571], ["Si", 0.5003, 0.3344, 0.0574], ["Si", 0.6666, 0.6667, 0.057], ["Si", 0.8327, 0.0003, 0.0571], ["Si", 0.6669, 0.1674, 0.0573], ["Si", 0.8338, 0.5008, 0.0571], ["Si", 0.0005, 0.8334, 0.0574], ["Si", 0.0004, 0.3336, 0.0569], ["C", 0.1667, 0.5, 0.0716], ["C", 0.3333, 0.8333, 0.0716], ["C", 0.1667, 1.0, 0.0716], ["C", 0.3333, 0.3333, 0.0716], ["C", 0.5, 0.6667, 0.0716], ["C", 0.5, 0.1667, 0.0716], ["C", 0.6667, 0.5, 0.0716], ["C", 0.8333, 0.8333, 0.0716], ["C", 0.6667, 1.0, 0.0716], ["C", 0.8333, 0.3333, 0.0716], ["C", 0.0, 0.6667, 0.0716], ["C", 0.0, 0.1667, 0.0716], ["Si", 0.1667, 0.5, 0.1147], ["Si", 0.3333, 0.8333, 0.1147], ["Si", 0.1667, 1.0, 0.1147], ["Si", 0.3333, 0.3333, 0.1147], ["Si", 0.5, 0.6667, 0.1147], ["Si", 0.5, 0.1667, 0.1147], ["Si", 0.6667, 0.5, 0.1147], ["Si", 0.8333, 0.8333, 0.1147], ["Si", 0.6667, 1.0, 0.1147], ["Si", 0.8333, 0.3333, 0.1147], ["Si", 0.0, 0.6667, 0.1147], ["Si", 0.0, 0.1667, 0.1147], ["C", 0.1667, 0.6667, 0.1291], ["C", 0.3333, 0.0, 0.1291], ["C", 0.1667, 0.1667, 0.1291], ["C", 0.3333, 0.5, 0.1291], ["C", 0.5, 0.8333, 0.1291], ["C", 0.5, 0.3333, 0.1291], ["C", 0.6667, 0.6667, 0.1291], ["C", 0.8333, 0.0, 0.1291], ["C", 0.6667, 0.1667, 0.1291], ["C", 0.8333, 0.5, 0.1291], ["C", 0.0, 0.8333, 0.1291], ["C", 0.0, 0.3333, 0.1291], ["Si", 0.1667, 0.6667, 0.1721], ["Si", 0.3333, 0.0, 0.1721], ["Si", 0.1667, 0.1667, 0.1721], ["Si", 0.3333, 0.5, 0.1721], ["Si", 0.5, 0.8333, 0.1721], ["Si", 0.5, 0.3333, 0.1721], ["Si", 0.6667, 0.6667, 0.1721], ["Si", 0.8333, 0.0, 0.1721], ["Si", 0.6667, 0.1667, 0.1721], ["Si", 0.8333, 0.5, 0.1721], ["Si", 0.0, 0.8333, 0.1721], ["Si", 0.0, 0.3333, 0.1721], ["C", 1.0, 0.5, 0.1863], ["C", 0.1667, 0.8333, 0.1863], ["C", 0.0, 0.0, 0.1863], ["C", 0.1667, 0.3333, 0.1863], ["C", 0.3333, 0.6667, 0.1863], ["C", 0.3333, 0.1667, 0.1863], ["C", 0.5, 0.5, 0.1863], ["C", 0.6667, 0.8333, 0.1863], ["C", 0.5, 1.0, 0.1863], ["C", 0.6667, 0.3333, 0.1863], ["C", 0.8333, 0.6667, 0.1863], ["C", 0.8333, 0.1667, 0.1863], ["Si", 1.0, 0.5, 0.2295], ["Si", 0.1667, 0.8333, 0.2295], ["Si", 0.0, 0.0, 0.2295], ["Si", 0.1667, 0.3333, 0.2295], ["Si", 0.3333, 0.6667, 0.2295], ["Si", 0.3333, 0.1667, 0.2295], ["Si", 0.5, 0.5, 0.2295], ["Si", 0.6667, 0.8333, 0.2295], ["Si", 0.5, 1.0, 0.2295], ["Si", 0.6667, 0.3333, 0.2295], ["Si", 0.8333, 0.6667, 0.2295], ["Si", 0.8333, 0.1667, 0.2295], ["C", 0.1667, 0.6667, 0.2438], ["C", 0.3333, 0.0, 0.2438], ["C", 0.1667, 0.1667, 0.2438], ["C", 0.3333, 0.5, 0.2438], ["C", 0.5, 0.8333, 0.2438], ["C", 0.5, 0.3333, 0.2438], ["C", 0.6667, 0.6667, 0.2438], ["C", 0.8333, 0.0, 0.2438], ["C", 0.6667, 0.1667, 0.2438], ["C", 0.8333, 0.5, 0.2438], ["C", 0.0, 0.8333, 0.2438], ["C", 0.0, 0.3333, 0.2438], ["H", 0.1667, 0.6667, 0.2682], ["H", 0.3333, 0.0, 0.2682], ["H", 0.1667, 0.1667, 0.2682], ["H", 0.3333, 0.5, 0.2682], ["H", 0.5, 0.8333, 0.2682], ["H", 0.5, 0.3333, 0.2682], ["H", 0.6667, 0.6667, 0.2682], ["H", 0.8333, 0.0, 0.2682], ["H", 0.6667, 0.1667, 0.2682], ["H", 0.8333, 0.5, 0.2682], ["H", 0.0, 0.8333, 0.2682], ["H", 0.0, 0.3333, 0.2682], ["Sc", 0.5036, 0.3189, 0.6845], ["Sc", 0.8469, 0.5295, 0.6923], ["O", 0.5296, 0.5424, 0.7913], ["O", 0.0335, 0.8927, 0.855], ["O", 0.3033, 0.6596, 0.6624], ["Sc", 0.0902, 0.6831, 0.7442], ["O", 0.6607, 0.5009, 0.7126], ["O", 0.1997, 0.4761, 0.8451], ["O", 0.9583, 0.7195, 0.7176], ["O", 0.3896, 0.3292, 0.8396], ["Hf", 0.903, 0.7029, 0.8739], ["Hf", 0.1245, 0.4874, 0.688], ["O", 0.6978, 0.5516, 0.8934], ["O", 0.467, 0.2407, 0.7292], ["O", 0.3851, 0.42, 0.8982], ["Hf", 0.3358, 0.8431, 0.6915], ["O", 0.5428, 0.808, 0.7869], ["Hf", 0.032, 0.9815, 0.8173], ["O", 0.0031, 0.9981, 0.6606], ["O", 0.4742, 0.5696, 0.7284], ["O", 0.5034, 0.6652, 0.8483], ["O", 0.1555, 0.348, 0.6633], ["O", 0.837, 0.6848, 0.9622], ["Hf", 0.5255, 0.4383, 0.7527], ["O", 0.8685, 0.1864, 0.8599], ["Hf", 0.2884, 0.2786, 0.9342], ["O", 0.8212, 0.3306, 0.9], ["O", 0.8257, 0.9323, 0.8113], ["O", 0.1444, 0.9577, 0.7859], ["O", 0.8235, 0.6762, 0.6631], ["O", 0.6672, 0.3397, 0.9632], ["Hf", 0.445, 0.9114, 0.8039], ["O", 0.0013, 0.0009, 0.9647], ["Hf", 0.3562, 0.59, 0.8823], ["O", 0.7894, 0.883, 0.7097], ["Hf", 0.2816, 0.369, 0.8092], ["O", 0.6829, 0.1568, 0.714], ["O", 0.7702, 0.1606, 0.7753], ["O", 0.6438, 0.8202, 0.6606], ["O", 0.2546, 0.5161, 0.7844], ["O", 0.0751, 0.1884, 0.8137], ["Hf", 0.6909, 0.9984, 0.692], ["O", 0.826, 0.1785, 0.9622], ["O", 0.6276, 0.03, 0.9071], ["O", 0.8602, 0.8176, 0.9083], ["O", 0.9966, 0.6117, 0.7864], ["Hf", 0.6982, 0.2129, 0.9355], ["O", 0.655, 0.8187, 0.9613], ["Hf", 0.815, 0.4827, 0.8125], ["O", 0.1788, 0.8366, 0.6623], ["O", 0.6881, 0.4015, 0.773], ["O", 0.8239, 0.1461, 0.6614], ["O", 0.1135, 0.0652, 0.7263], ["Hf", 0.6771, 0.6543, 0.9321], ["Hf", 0.514, 0.8533, 0.9325], ["Hf", 0.1599, 0.6038, 0.8105], ["O", 0.3278, 0.2833, 0.7717], ["O", 0.2991, 0.7808, 0.8333], ["O", 0.6729, 0.3401, 0.8438], ["O", 0.972, 0.4742, 0.718], ["Sc", 0.6585, 0.1572, 0.8695], ["Hf", 0.1515, 0.6497, 0.9325], ["O", 0.346, 0.1788, 0.9636], ["O", 0.3438, 0.1694, 0.6616], ["O", 0.1679, 0.0968, 0.9126], ["O", 0.4539, 0.0653, 0.7748], ["Hf", 0.9867, 0.4001, 0.869], ["O", 0.6807, 0.3529, 0.662], ["Hf", 0.6396, 0.2039, 0.7535], ["Hf", 0.8468, 0.1452, 0.8147], ["O", 0.5446, 0.7052, 0.9093], ["O", 0.9737, 0.5745, 0.8517], ["Hf", 0.5345, 0.3712, 0.8724], ["O", 0.3336, 0.6942, 0.9617], ["O", 0.1395, 0.4924, 0.9023], ["O", 0.6243, 0.0436, 0.8296], ["O", 0.0471, 0.7273, 0.9075], ["Hf", 0.2714, 0.0763, 0.7513], ["Hf", 0.984, 0.9071, 0.7002], ["O", 0.2749, 0.7585, 0.7747], ["O", 0.2535, 0.908, 0.7245], ["Hf", 0.0476, 0.9083, 0.9319], ["O", 0.9395, 0.3762, 0.8174], ["O", 0.5029, 0.4974, 0.6625], ["O", 0.0127, 0.5119, 0.9624], ["O", 0.5046, 0.9858, 0.663], ["O", 0.7822, 0.6492, 0.8294], ["O", 0.5216, 0.0142, 0.962], ["O", 0.5096, 0.5005, 0.9603], ["Sc", 0.6276, 0.665, 0.693], ["Sc", 0.402, 0.6881, 0.7514], ["O", 0.993, 0.5106, 0.6596], ["O", 0.5269, 0.2147, 0.896], ["O", 0.1593, 0.8307, 0.961], ["O", 0.1786, 0.3324, 0.9616], ["O", 0.3394, 0.7563, 0.9044], ["Hf", 0.6377, 0.7212, 0.8155], ["O", 0.5072, 0.8507, 0.7156], ["O", 0.2408, 0.6497, 0.7183]]}, "structure_after_r2scan": {"lattice_angstrom": [[9.228, 5.328, 0.0], [-9.228, 5.328, 0.0], [0.0, 0.0, 43.894]], "sites_fractional": [["Si", 0.9966, 0.5, 0.622], ["Si", 0.166, 0.8325, 0.6254], ["Si", 0.999, 0.9986, 0.6239], ["Si", 0.1631, 0.3313, 0.6257], ["Si", 0.3267, 0.6626, 0.6242], ["Si", 0.3319, 0.1643, 0.6248], ["Si", 0.4985, 0.4976, 0.6247], ["Si", 0.6612, 0.8283, 0.6234], ["Si", 0.4994, 0.9973, 0.6249], ["Si", 0.6684, 0.3342, 0.6243], ["Si", 0.8313, 0.669, 0.6253], ["Si", 0.831, 0.1613, 0.6248], ["C", 0.1642, 0.6661, 0.6095], ["C", 0.333, 0.9982, 0.6107], ["C", 0.1659, 0.167, 0.6107], ["C", 0.3313, 0.4979, 0.6111], ["C", 0.4951, 0.8299, 0.6101], ["C", 0.4996, 0.3321, 0.6104], ["C", 0.6642, 0.664, 0.6101], ["C", 0.8304, 0.9959, 0.6098], ["C", 0.6654, 0.1652, 0.611], ["C", 0.8313, 0.5018, 0.61], ["C", 0.9996, 0.8317, 0.6105], ["C", 0.9969, 0.331, 0.6105], ["Si", 0.1665, 0.6671, 0.5667], ["Si", 0.3333, 0.9996, 0.5674], ["Si", 0.1667, 0.1671, 0.5674], ["Si", 0.333, 0.4995, 0.5674], ["Si", 0.4987, 0.8326, 0.567], ["Si", 0.5, 0.3331, 0.5672], ["Si", 0.6664, 0.6661, 0.567], ["Si", 0.8328, 0.9991, 0.567], ["Si", 0.6661, 0.1662, 0.5674], ["Si", 0.8327, 0.5007, 0.5669], ["Si", 0.9999, 0.8326, 0.5673], ["Si", 0.9994, 0.3324, 0.5672], ["C", 0.1667, 0.5, 0.5528], ["C", 0.3333, 0.8333, 0.5528], ["C", 0.1667, 1.0, 0.5528], ["C", 0.3333, 0.3333, 0.5528], ["C", 0.5, 0.6667, 0.5528], ["C", 0.5, 0.1667, 0.5528], ["C", 0.6667, 0.5, 0.5528], ["C", 0.8333, 0.8333, 0.5528], ["C", 0.6667, 1.0, 0.5528], ["C", 0.8333, 0.3333, 0.5528], ["C", 0.0, 0.6667, 0.5528], ["C", 0.0, 0.1667, 0.5528], ["Si", 0.1667, 0.5, 0.5096], ["Si", 0.3333, 0.8333, 0.5096], ["Si", 0.1667, 1.0, 0.5096], ["Si", 0.3333, 0.3333, 0.5096], ["Si", 0.5, 0.6667, 0.5096], ["Si", 0.5, 0.1667, 0.5096], ["Si", 0.6667, 0.5, 0.5096], ["Si", 0.8333, 0.8333, 0.5096], ["Si", 0.6667, 1.0, 0.5096], ["Si", 0.8333, 0.3333, 0.5096], ["Si", 0.0, 0.6667, 0.5096], ["Si", 0.0, 0.1667, 0.5096], ["C", 0.1667, 0.6667, 0.4952], ["C", 0.3333, 0.0, 0.4952], ["C", 0.1667, 0.1667, 0.4952], ["C", 0.3333, 0.5, 0.4952], ["C", 0.5, 0.8333, 0.4952], ["C", 0.5, 0.3333, 0.4952], ["C", 0.6667, 0.6667, 0.4952], ["C", 0.8333, 0.0, 0.4952], ["C", 0.6667, 0.1667, 0.4952], ["C", 0.8333, 0.5, 0.4952], ["C", 0.0, 0.8333, 0.4952], ["C", 0.0, 0.3333, 0.4952], ["Si", 0.1667, 0.6667, 0.4522], ["Si", 0.3333, 0.0, 0.4522], ["Si", 0.1667, 0.1667, 0.4522], ["Si", 0.3333, 0.5, 0.4522], ["Si", 0.5, 0.8333, 0.4522], ["Si", 0.5, 0.3333, 0.4522], ["Si", 0.6667, 0.6667, 0.4522], ["Si", 0.8333, 0.0, 0.4522], ["Si", 0.6667, 0.1667, 0.4522], ["Si", 0.8333, 0.5, 0.4522], ["Si", 0.0, 0.8333, 0.4522], ["Si", 0.0, 0.3333, 0.4522], ["C", 1.0, 0.5, 0.438], ["C", 0.1667, 0.8333, 0.438], ["C", 0.0, 0.0, 0.438], ["C", 0.1667, 0.3333, 0.438], ["C", 0.3333, 0.6667, 0.438], ["C", 0.3333, 0.1667, 0.438], ["C", 0.5, 0.5, 0.438], ["C", 0.6667, 0.8333, 0.438], ["C", 0.5, 1.0, 0.438], ["C", 0.6667, 0.3333, 0.438], ["C", 0.8333, 0.6667, 0.438], ["C", 0.8333, 0.1667, 0.438], ["Si", 1.0, 0.5, 0.3949], ["Si", 0.1667, 0.8333, 0.3949], ["Si", 0.0, 0.0, 0.3949], ["Si", 0.1667, 0.3333, 0.3949], ["Si", 0.3333, 0.6667, 0.3949], ["Si", 0.3333, 0.1667, 0.3949], ["Si", 0.5, 0.5, 0.3949], ["Si", 0.6667, 0.8333, 0.3949], ["Si", 0.5, 1.0, 0.3949], ["Si", 0.6667, 0.3333, 0.3949], ["Si", 0.8333, 0.6667, 0.3949], ["Si", 0.8333, 0.1667, 0.3949], ["C", 0.1667, 0.6667, 0.3805], ["C", 0.3333, 0.0, 0.3805], ["C", 0.1667, 0.1667, 0.3805], ["C", 0.3333, 0.5, 0.3805], ["C", 0.5, 0.8333, 0.3805], ["C", 0.5, 0.3333, 0.3805], ["C", 0.6667, 0.6667, 0.3805], ["C", 0.8333, 0.0, 0.3805], ["C", 0.6667, 0.1667, 0.3805], ["C", 0.8333, 0.5, 0.3805], ["C", 0.0, 0.8333, 0.3805], ["C", 0.0, 0.3333, 0.3805], ["H", 0.1667, 0.6667, 0.3561], ["H", 0.3333, 0.0, 0.3561], ["H", 0.1667, 0.1667, 0.3561], ["H", 0.3333, 0.5, 0.3561], ["H", 0.5, 0.8333, 0.3561], ["H", 0.5, 0.3333, 0.3561], ["H", 0.6667, 0.6667, 0.3561], ["H", 0.8333, 0.0, 0.3561], ["H", 0.6667, 0.1667, 0.3561], ["H", 0.8333, 0.5, 0.3561], ["H", 0.0, 0.8333, 0.3561], ["H", 0.0, 0.3333, 0.3561], ["Si", 0.0018, 0.5007, 0.9997], ["Si", 0.167, 0.834, 0.9994], ["Si", 0.0009, 0.0012, 0.0013], ["Si", 0.168, 0.333, 0.9993], ["Si", 0.3341, 0.6709, 0.9999], ["Si", 0.3364, 0.1686, 0.0007], ["Si", 0.5022, 0.4997, 0.9987], ["Si", 0.6676, 0.8318, 0.9996], ["Si", 0.5047, 0.0042, 0.9999], ["Si", 0.6675, 0.3363, 0.0004], ["Si", 0.8363, 0.6698, 0.9999], ["Si", 0.8342, 0.1692, 0.9996], ["C", 0.1676, 0.6684, 0.0142], ["C", 0.3351, 0.0001, 0.0134], ["C", 0.1686, 0.1681, 0.0147], ["C", 0.3353, 0.5026, 0.0127], ["C", 0.5023, 0.8354, 0.0138], ["C", 0.5014, 0.3356, 0.0146], ["C", 0.6675, 0.6663, 0.0139], ["C", 0.8326, 0.0006, 0.0136], ["C", 0.6684, 0.1696, 0.0147], ["C", 0.8357, 0.5024, 0.0138], ["C", 0.0021, 0.8344, 0.0146], ["C", 0.0022, 0.3341, 0.0136], ["Si", 0.1666, 0.667, 0.0572], ["Si", 0.3335, 0.9997, 0.057], ["Si", 0.167, 0.1671, 0.0574], ["Si", 0.3338, 0.5004, 0.0566], ["Si", 0.5005, 0.8337, 0.0571], ["Si", 0.5003, 0.334, 0.0573], ["Si", 0.6665, 0.6662, 0.0571], ["Si", 0.8327, 1.0, 0.057], ["Si", 0.6668, 0.1671, 0.0574], ["Si", 0.8338, 0.5005, 0.057], ["Si", 0.0005, 0.8331, 0.0574], ["Si", 0.0003, 0.3333, 0.0569], ["C", 0.1667, 0.5, 0.0716], ["C", 0.3333, 0.8333, 0.0716], ["C", 0.1667, 1.0, 0.0716], ["C", 0.3333, 0.3333, 0.0716], ["C", 0.5, 0.6667, 0.0716], ["C", 0.5, 0.1667, 0.0716], ["C", 0.6667, 0.5, 0.0716], ["C", 0.8333, 0.8333, 0.0716], ["C", 0.6667, 1.0, 0.0716], ["C", 0.8333, 0.3333, 0.0716], ["C", 0.0, 0.6667, 0.0716], ["C", 0.0, 0.1667, 0.0716], ["Si", 0.1667, 0.5, 0.1147], ["Si", 0.3333, 0.8333, 0.1147], ["Si", 0.1667, 1.0, 0.1147], ["Si", 0.3333, 0.3333, 0.1147], ["Si", 0.5, 0.6667, 0.1147], ["Si", 0.5, 0.1667, 0.1147], ["Si", 0.6667, 0.5, 0.1147], ["Si", 0.8333, 0.8333, 0.1147], ["Si", 0.6667, 1.0, 0.1147], ["Si", 0.8333, 0.3333, 0.1147], ["Si", 0.0, 0.6667, 0.1147], ["Si", 0.0, 0.1667, 0.1147], ["C", 0.1667, 0.6667, 0.1291], ["C", 0.3333, 0.0, 0.1291], ["C", 0.1667, 0.1667, 0.1291], ["C", 0.3333, 0.5, 0.1291], ["C", 0.5, 0.8333, 0.1291], ["C", 0.5, 0.3333, 0.1291], ["C", 0.6667, 0.6667, 0.1291], ["C", 0.8333, 0.0, 0.1291], ["C", 0.6667, 0.1667, 0.1291], ["C", 0.8333, 0.5, 0.1291], ["C", 0.0, 0.8333, 0.1291], ["C", 0.0, 0.3333, 0.1291], ["Si", 0.1667, 0.6667, 0.1721], ["Si", 0.3333, 0.0, 0.1721], ["Si", 0.1667, 0.1667, 0.1721], ["Si", 0.3333, 0.5, 0.1721], ["Si", 0.5, 0.8333, 0.1721], ["Si", 0.5, 0.3333, 0.1721], ["Si", 0.6667, 0.6667, 0.1721], ["Si", 0.8333, 0.0, 0.1721], ["Si", 0.6667, 0.1667, 0.1721], ["Si", 0.8333, 0.5, 0.1721], ["Si", 0.0, 0.8333, 0.1721], ["Si", 0.0, 0.3333, 0.1721], ["C", 1.0, 0.5, 0.1863], ["C", 0.1667, 0.8333, 0.1863], ["C", 0.0, 0.0, 0.1863], ["C", 0.1667, 0.3333, 0.1863], ["C", 0.3333, 0.6667, 0.1863], ["C", 0.3333, 0.1667, 0.1863], ["C", 0.5, 0.5, 0.1863], ["C", 0.6667, 0.8333, 0.1863], ["C", 0.5, 1.0, 0.1863], ["C", 0.6667, 0.3333, 0.1863], ["C", 0.8333, 0.6667, 0.1863], ["C", 0.8333, 0.1667, 0.1863], ["Si", 1.0, 0.5, 0.2295], ["Si", 0.1667, 0.8333, 0.2295], ["Si", 0.0, 0.0, 0.2295], ["Si", 0.1667, 0.3333, 0.2295], ["Si", 0.3333, 0.6667, 0.2295], ["Si", 0.3333, 0.1667, 0.2295], ["Si", 0.5, 0.5, 0.2295], ["Si", 0.6667, 0.8333, 0.2295], ["Si", 0.5, 1.0, 0.2295], ["Si", 0.6667, 0.3333, 0.2295], ["Si", 0.8333, 0.6667, 0.2295], ["Si", 0.8333, 0.1667, 0.2295], ["C", 0.1667, 0.6667, 0.2438], ["C", 0.3333, 0.0, 0.2438], ["C", 0.1667, 0.1667, 0.2438], ["C", 0.3333, 0.5, 0.2438], ["C", 0.5, 0.8333, 0.2438], ["C", 0.5, 0.3333, 0.2438], ["C", 0.6667, 0.6667, 0.2438], ["C", 0.8333, 0.0, 0.2438], ["C", 0.6667, 0.1667, 0.2438], ["C", 0.8333, 0.5, 0.2438], ["C", 0.0, 0.8333, 0.2438], ["C", 0.0, 0.3333, 0.2438], ["H", 0.1667, 0.6667, 0.2682], ["H", 0.3333, 0.0, 0.2682], ["H", 0.1667, 0.1667, 0.2682], ["H", 0.3333, 0.5, 0.2682], ["H", 0.5, 0.8333, 0.2682], ["H", 0.5, 0.3333, 0.2682], ["H", 0.6667, 0.6667, 0.2682], ["H", 0.8333, 0.0, 0.2682], ["H", 0.6667, 0.1667, 0.2682], ["H", 0.8333, 0.5, 0.2682], ["H", 0.0, 0.8333, 0.2682], ["H", 0.0, 0.3333, 0.2682], ["Sc", 0.503, 0.3151, 0.6847], ["Sc", 0.8475, 0.5234, 0.6923], ["O", 0.5292, 0.5305, 0.7918], ["O", 0.0339, 0.8812, 0.8546], ["O", 0.3009, 0.6541, 0.6622], ["Sc", 0.0906, 0.6741, 0.7446], ["O", 0.6619, 0.4947, 0.713], ["O", 0.2044, 0.4654, 0.8453], ["O", 0.9604, 0.712, 0.7179], ["O", 0.391, 0.315, 0.8398], ["Hf", 0.9029, 0.6938, 0.8745], ["Hf", 0.1227, 0.4792, 0.6879], ["O", 0.6974, 0.5412, 0.894], ["O", 0.4686, 0.2315, 0.7292], ["O", 0.3875, 0.4141, 0.8982], ["Hf", 0.3372, 0.8352, 0.691], ["O", 0.5435, 0.7966, 0.7868], ["Hf", 0.0334, 0.9699, 0.8171], ["O", 0.0026, 0.9963, 0.6606], ["O", 0.4762, 0.56, 0.7292], ["O", 0.509, 0.6565, 0.8487], ["O", 0.1556, 0.3436, 0.6631], ["O", 0.8369, 0.6825, 0.9624], ["Hf", 0.5257, 0.4269, 0.7533], ["O", 0.8695, 0.1755, 0.8603], ["Hf", 0.2857, 0.2738, 0.9345], ["O", 0.824, 0.3221, 0.9001], ["O", 0.8275, 0.9209, 0.8113], ["O", 0.1442, 0.9453, 0.7853], ["O", 0.8264, 0.6742, 0.6634], ["O", 0.6668, 0.3358, 0.9632], ["Hf", 0.4461, 0.8985, 0.8043], ["O", 0.0011, 0.9964, 0.9646], ["Hf", 0.3591, 0.5856, 0.8826], ["O", 0.795, 0.8749, 0.7094], ["Hf", 0.2836, 0.3576, 0.8099], ["O", 0.6839, 0.143, 0.7154], ["O", 0.7738, 0.1594, 0.7768], ["O", 0.6437, 0.815, 0.6607], ["O", 0.2563, 0.5037, 0.7842], ["O", 0.0775, 0.1768, 0.8143], ["Hf", 0.6952, 0.9907, 0.6918], ["O", 0.8259, 0.1759, 0.9625], ["O", 0.6311, 0.0235, 0.9076], ["O", 0.8588, 0.8092, 0.9081], ["O", 0.9969, 0.5977, 0.7867], ["Hf", 0.6969, 0.2075, 0.9359], ["O", 0.6545, 0.8139, 0.9616], ["Hf", 0.8163, 0.4708, 0.8133], ["O", 0.1764, 0.8334, 0.6629], ["O", 0.6875, 0.3919, 0.7739], ["O", 0.823, 0.1422, 0.6616], ["O", 0.1159, 0.0554, 0.7257], ["Hf", 0.6762, 0.6471, 0.9324], ["Hf", 0.5143, 0.8481, 0.933], ["Hf", 0.1615, 0.5895, 0.8104], ["O", 0.3285, 0.271, 0.7722], ["O", 0.3027, 0.7649, 0.8337], ["O", 0.6731, 0.3275, 0.8444], ["O", 0.9706, 0.4658, 0.7182], ["Sc", 0.6613, 0.1456, 0.8701], ["Hf", 0.1528, 0.6447, 0.9328], ["O", 0.3437, 0.1755, 0.9637], ["O", 0.3431, 0.168, 0.6617], ["O", 0.1658, 0.0916, 0.9128], ["O", 0.4557, 0.0536, 0.7752], ["Hf", 0.9891, 0.3902, 0.8697], ["O", 0.6792, 0.3493, 0.6621], ["Hf", 0.6402, 0.1949, 0.7542], ["Hf", 0.8496, 0.1336, 0.8154], ["O", 0.5443, 0.6991, 0.9097], ["O", 0.9716, 0.5621, 0.8528], ["Hf", 0.5357, 0.3607, 0.873], ["O", 0.3334, 0.6916, 0.962], ["O", 0.1429, 0.4863, 0.9026], ["O", 0.6261, 0.0301, 0.8301], ["O", 0.0471, 0.7208, 0.9077], ["Hf", 0.2723, 0.066, 0.7511], ["Hf", 0.9895, 0.8982, 0.6987], ["O", 0.2756, 0.7474, 0.775], ["O", 0.2577, 0.8988, 0.7249], ["Hf", 0.0458, 0.9021, 0.9321], ["O", 0.9442, 0.3669, 0.8186], ["O", 0.5047, 0.4947, 0.6626], ["O", 0.0135, 0.5088, 0.9626], ["O", 0.504, 0.9818, 0.6631], ["O", 0.7816, 0.6357, 0.8295], ["O", 0.5217, 0.0104, 0.9621], ["O", 0.5089, 0.4966, 0.9606], ["Sc", 0.6283, 0.6597, 0.6933], ["Sc", 0.4024, 0.6796, 0.7508], ["O", 0.9942, 0.5075, 0.6599], ["O", 0.5295, 0.207, 0.8972], ["O", 0.1588, 0.8266, 0.9611], ["O", 0.177, 0.3281, 0.9618], ["O", 0.3407, 0.7512, 0.9047], ["Hf", 0.6391, 0.7101, 0.8155], ["O", 0.5088, 0.8379, 0.7146], ["O", 0.2396, 0.6412, 0.7182]]}, "definitions": "The barrier for holes is the channel's valence edge less the insulator's, and that for electrons is the insulator's conduction edge less the channel's. By our own rule, the glass's valence edge passes over one filled level for every 20 anions, which in oxides usually puts it 0.2 to 0.7 eV under the highest, and with nitrogen can put it further. Its conduction edge passes over up to as many empty levels that are spread over fewer than ten atoms.", "run_times": ["r²SCAN and HSE06 on the channel's crystal (8 atoms): 8 s on 16 vCPUs (Intel Xeon).", "melt, quench and vibrations of the glass with PET-MAD, 6 runs (87 atoms): 2,039 to 2,196 s each on 4 vCPUs (AMD EPYC).", "r²SCAN relaxation of the glass in the DFT code, 6 runs (87 atoms): 123 to 295 s each on 16 vCPUs (AMD EPYC, Intel Xeon).", "levels of the glass in the DFT code, once with HSE06 and twice with dielectric-dependent PBE0, 6 runs (87 atoms): 292 to 955 s each on 16 vCPUs (AMD EPYC, Intel Xeon).", "melt and quench of the insulator on the channel with PET-MAD, 10 runs (267 atoms): 699 to 1,889 s each on 16 vCPUs (AMD EPYC, Intel Xeon).", "r²SCAN relaxation of the stack in the DFT code, 10 runs (363 atoms): 223 to 394 s each on 16 vCPUs (AMD EPYC, Intel Xeon)."]}